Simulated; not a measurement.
{"formula": "SrAg3Ga", "space_group": "I4mm", "property": "relaxed structure and formation energy", "method": {"name": "r²SCAN", "program": "dft", "known_error": "On alloys and other crystals with few anions or none in our tests, it missed measured formation enthalpies by 0.05 eV per atom and volumes by 1.5% on average. Its competing phases and elements may have used any of our builds. Put on one zero, their energies agreed within 0.13 meV per atom in nine of ten, but about one magnetic run in fifty ended in another state."}, "notes": ["A learned potential took the relaxation's first steps, and DFT finished it. No distortion of lower symmetry was looked for, except any that an order of spins or orbitals brings, so the crystal may be unstable against one.", "The hull is built from a list of measured and predicted phases of these elements, in the same method. Most of those were relaxed by a learned potential and then loosely by DFT, which in a few left the potential's cell as it was.", "In our tests the cohesive energies of 22 transition metals missed by 0.4 eV per atom on average, and a compound carries its elements' errors in proportion.", "The states at the Fermi level are averaged over about 0.1 eV.", "A label such as Ag1 counts that element's sites, in the structure's order.", "The formation energy is relative to fcc Sr (ferromagnetic in r²SCAN, unlike the real metal; the moments lower that metal by about 8 meV per Sr atom), fcc Ag and α-Ga.", "Our list of phases has no other structure of this formula, so none was compared."], "structure": {"cell": {"a": 4.553, "c": 10.912}, "sites": [["Sr", "2a", 0, 0, 0], ["Ag", "2a", 0, 0, 0.3917], ["Ag", "4b", 0, 0.5, 0.243], ["Ga", "2a", 0, 0, 0.6263]], "relaxed_in": "r²SCAN", "before_relaxation": {"source": "a calculated one from the Alexandria database", "space_group": "I4mm", "cell": {"a": 4.549, "c": 11.223}, "sites": [["Sr", "2a", 0, 0, 0], ["Ag", "2a", 0, 0, 0.3927], ["Ag", "4b", 0, 0.5, 0.2425], ["Ga", "2a", 0, 0, 0.622]]}}, "values": {"formation_energy_eV_per_atom": -0.227, "energy_above_hull_meV_per_atom": 62, "cohesive_energy_eV_per_atom": 2.88, "band_gap_eV": 0.0, "states_at_fermi_level_per_eV_per_atom": 0.45, "unenhanced_sommerfeld_coefficient_mJ_per_K2_per_mol_of_atoms": 1.06, "density_g_per_cm3": 7.06, "volume_Å3_per_atom": 22.62, "magnetic_order": "none", "dimensions_of_bonding": 3, "is_polar": true, "nearest_neighbours_Å": {"Ag–Ga": 2.56, "Sr–Ag": 3.43}, "neighbours": {"Sr": "12 Ag (4 at 3.43, 4 at 3.49 and 4 at 3.61 Å) and 4 Ga at 3.50 Å", "Ag1": "1 Ga at 2.56 Å, 4 Ag at 2.80 Å and 4 Sr at 3.43 Å", "Ag2": "2 Ga at 2.61 Å, 6 Ag (2 at 2.80 and 4 at 3.22 Å) and 4 Sr (2 at 3.49 and 2 at 3.61 Å) [distorted cuboctahedron]", "Ga": "5 Ag (1 at 2.56 and 4 at 2.61 Å) and 4 Sr at 3.50 Å"}, "lowest_mixture_of_other_formulas": [{"formula": "SrAg5", "space_group": "P6/mmm", "share_of_atoms": 0.6, "formation_energy_eV_per_atom": -0.181, "structure_is_from": "the Materials Project"}, {"formula": "SrGa2", "space_group": "P6/mmm", "share_of_atoms": 0.3, "formation_energy_eV_per_atom": -0.602, "structure_is_from": "the Materials Project"}, {"formula": "Ag", "share_of_atoms": 0.1}], "energy_above_that_mixture_meV_per_atom": 62}, "notes_on_the_results": {"notes": ["No lower state came from starting with parallel spins."]}, "run_times": {"relaxation_and_ground_state": ["The learned potential PET-MAD, first guess at the structure, which DFT may not use (5 atoms): 11 s on 4 vCPUs (AMD EPYC).", "r²SCAN single point, 5 runs (5 atoms): from 7 s (288 k-points, light settings) to 13 s (864 k-points) on 4 vCPUs (AMD EPYC), summing to 50 s.", "r²SCAN relaxation (5 atoms, 400 k-points, 4 steps): 12 s on 4 vCPUs (AMD EPYC).", "r²SCAN single point with band energies (5 atoms, 400 k-points, bands at 184 k-points): 25 s on 4 vCPUs (AMD EPYC).", "Together these used 6.5 vCPU-minutes."]}}